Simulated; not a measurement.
{"formula": "HfZr5C5", "space_group": "C2/m", "property": "relaxed structure and formation energy", "method": {"name": "r²SCAN", "program": "dft", "known_error": "On alloys and other crystals with few anions or none in our tests, it missed measured formation enthalpies by 0.05 eV per atom and volumes by 1.5% on average. Its competing phases and elements may have used one too. Put on one zero, their energies agreed within 0.13 meV per atom in nine of ten, but about one magnetic run in fifty ended in another state."}, "notes": ["A learned potential took the relaxation's first steps, and DFT finished it. No distortion of lower symmetry was looked for, except any that an order of spins or orbitals brings, so the crystal may be unstable against one.", "The values with spin–orbit coupling rest on a further run, with no atom moved. All the others leave it out.", "The hull is built from a list of measured and predicted phases of these elements, in the same method. Most of those were relaxed by a learned potential and then loosely by DFT, which in a few left the potential's cell as it was.", "In our tests the cohesive energies of 22 transition metals missed by 0.4 eV per atom on average, and a compound carries its elements' errors in proportion.", "The states at the Fermi level are averaged over about 0.1 eV.", "A label such as Zr1 counts that element's sites, in the structure's order.", "The formation energy is relative to hcp Hf, ω-Zr (lower in r²SCAN than its usual form) and graphite.", "Our list of phases has no other structure of this formula, so none was compared."], "values": {"formation_energy_eV_per_atom": -0.935, "energy_above_hull_meV_per_atom": 51, "cohesive_energy_eV_per_atom": 7.56, "band_gap_eV": 0.0, "states_at_fermi_level_per_eV_per_atom": 0.32, "unenhanced_sommerfeld_coefficient_mJ_per_K2_per_mol_of_atoms": 0.76, "density_g_per_cm3": 7.41, "volume_Å3_per_atom": 14.16, "magnetic_order": "none", "formation_energy_with_spin_orbit_eV_per_atom": -0.936, "band_gap_with_spin_orbit_eV": 0.0, "states_at_fermi_level_with_spin_orbit_per_eV_per_atom": 0.32, "dimensions_of_bonding": 3, "is_polar": false, "nearest_neighbours_Å": {"Zr–C": 2.25, "Hf–C": 2.35}, "neighbours": {"Hf": "6 C at 2.35 Å and 12 Zr (2 at 3.29, 4 at 3.31 and 6 at 3.33 Å) [HfC₆ octahedron]", "Zr1": "4 C (2 at 2.34 and 2 at 2.35 Å), 10 Zr (2 at 3.24, 4 at 3.37 and 4 at 3.39 Å) and 2 Hf at 3.33 Å", "Zr2": "5 C at 2.25 to 2.37 Å, 10 Zr at 3.20 to 3.46 Å and 2 Hf at 3.33 Å", "Zr3": "5 C at 2.28 to 2.39 Å, 9 Zr at 3.20 to 3.46 Å and 3 Hf (1 at 3.29 and 2 at 3.31 Å)", "C1": "4 Zr (2 at 2.33 and 2 at 2.37 Å) and 2 Hf at 2.35 Å", "C2": "5 Zr (2 at 2.34, 2 at 2.35 and 1 at 2.39 Å) and 1 Hf at 2.35 Å", "C3": "5 Zr (1 at 2.25, 1 at 2.28 and 3 at 2.35 Å) and 1 Hf at 2.35 Å"}, "lowest_mixture_of_other_formulas": [{"formula": "Zr6C5", "space_group": "C2/m", "share_of_atoms": 0.833, "formation_energy_eV_per_atom": -0.975, "structure_is_from": "Alexandria"}, {"formula": "Hf6C5", "space_group": "C2/m", "share_of_atoms": 0.167, "formation_energy_eV_per_atom": -1.04, "structure_is_from": "Alexandria"}], "energy_above_that_mixture_meV_per_atom": 51}, "structure": {"cell": {"a": 10.494, "b": 4.697, "c": 6.662, "beta": 108.48}, "sites": [["Hf", "2a", 0, 0, 0], ["Zr", "2c", 0, 0, 0.5], ["Zr", "4i", 0.3252, 0, 0.6718], ["Zr", "4i", 0.3302, 0, 0.1552], ["C", "2b", 0, 0.5, 0], ["C", "4i", 0.166, 0, 0.3344], ["C", "4i", 0.1669, 0, 0.8331]], "relaxed_in": "r²SCAN", "before_relaxation": {"source": "a calculated one from the Alexandria database", "space_group": "C2/m", "cell": {"a": 10.521, "b": 4.706, "c": 6.681, "beta": 108.46}, "sites": [["Hf", "2a", 0, 0, 0], ["Zr", "2c", 0, 0, 0.5], ["Zr", "4i", 0.3256, 0, 0.6716], ["Zr", "4i", 0.3302, 0, 0.1556], ["C", "2b", 0, 0.5, 0], ["C", "4i", 0.166, 0, 0.3337], ["C", "4i", 0.1666, 0, 0.8334]]}}, "notes_on_the_results": {"notes": ["No lower state came from starting with parallel or opposed spins."]}, "run_times": {"relaxation_and_ground_state": ["The learned potential PET-MAD, first guess at the structure, which DFT may not use (11 atoms): 7 s on 4 vCPUs (AMD EPYC).", "r²SCAN single point, 3 runs (11 atoms): from 12 s to 15 s (both of those: 240 k-points, light settings) on 4 vCPUs (AMD EPYC), summing to 41 s.", "r²SCAN single point, 9 runs: from 10 s (11 atoms, 240 k-points, spin-polarised, light settings) to 23 s (22 atoms, 120 k-points, spin-polarised, light settings) on 16 vCPUs (AMD EPYC), summing to 2.2 min.", "r²SCAN relaxation (11 atoms, 240 k-points, 5 steps): 13 s on 16 vCPUs (AMD EPYC).", "r²SCAN single point with band energies (11 atoms, 288 k-points, bands at 424 k-points): 17 s on 16 vCPUs (AMD EPYC).", "r²SCAN single point with density of states (11 atoms, 135 k-points, 1,080-point k-mesh for the density of states): 10 s on 16 vCPUs (AMD EPYC).", "r²SCAN+SOC single point with density of states (11 atoms, 135 k-points, 1,080-point k-mesh for the density of states): 33 s on 16 vCPUs (AMD EPYC).", "Together these used 58 vCPU-minutes."]}}